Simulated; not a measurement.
{"formula": "Li6NBr3", "space_group": "Ibca", "property": "point defect", "of": {"defect": "Br on N's site", "site": ["N", "8a", 0, 0, 0]}, "method": {"name": "HSE06 supercell at one k-point, with the atoms held where r²SCAN left them after a search in PBEsol, and corrected for its size", "program": "VASP 6.6.1, with our DFT code for the band gap and the permittivities, and pydefect 0.10.1 for the correction"}, "notes": ["Charges from +2 to 0 were calculated, in a supercell of 80 atoms whose images lie 11.4 Å apart. There, at one mean-value k-point, away from Γ, VASP relaxed twelve defect structures with PBEsol, and then, with r²SCAN, the best at each charge that the defect held. A relaxation stops, often at its first step in the second functional, once it is predicted to gain under 4 meV more in the first or 8 meV in the second, and that gain is counted. One that runs out of steps may have up to 50 meV left. The size correction (after Kumagai and Oba) uses a static permittivity of 8.0 to 8.2 by axis. Of two sites it is on the one that is lowest at a charge of +2, by 0.04 eV in PBEsol. Its other charges were started only there, and on another site its levels may differ.", "Only the nearest neighbours are listed, so longer bonds may be left out.", "The remaining notes are on the crystal's structure and ground state.", "The gap in r²SCAN is typically 20 to 30% too narrow, by our tests."], "caution": "Some of these results are doubtful; see the notes after them.", "values": {"host_band_gap_eV": 3.49, "stable_charges": [2, 1, 0], "further_charges_may_be_stable": true, "transition_levels": [{"charges": "+2/+1", "above_valence_band_eV": 2.68, "below_conduction_band_eV": 0.8}, {"charges": "+1/0", "above_valence_band_eV": 3.13, "below_conduction_band_eV": 0.35}]}, "structure": {"cell": {"a": 11.409, "b": 11.508, "c": 22.569}, "sites": [["Li", "16f", 0.0649, 0.1058, 0.0578], ["Li", "16f", 0.1066, 0.1114, 0.4646], ["Li", "16f", 0.1123, 0.0667, 0.9465], ["Li", "16f", 0.1358, 0.142, 0.2191], ["Li", "16f", 0.1462, 0.1792, 0.8067], ["Li", "16f", 0.1839, 0.1442, 0.6934], ["N", "8a", 0, 0, 0], ["N", "8b", 0.25, 0.25, 0.25], ["Br", "8c", 0.4713, 0, 0.25], ["Br", "8d", 0.25, 0.2306, 0], ["Br", "8e", 0, 0.25, 0.1368], ["Br", "8e", 0, 0.25, 0.3857], ["Br", "16f", 0.231, 0.0102, 0.127]], "relaxed_in": "r²SCAN", "starting_structure": "a calculated one from the Materials Project"}, "ground_state": {"method": "r²SCAN", "program": "our DFT code", "energy_above_hull_meV_per_atom": 8, "magnetic_order": "none"}, "notes_on_the_results": {"notes": ["VASP then ran HSE06 on three of the defect's structures and on the perfect cell, with the atoms held. Those are the states that were stable in r²SCAN or might become so, and the hybrid hasn't tested any other charge. The valence-band top is the perfect cell's highest level, moved by r²SCAN's step from its k-point to the true top, and the gap of 3.5 eV is HSE06's by our DFT code.", "As the Fermi level rises through the gap, the defect's charge goes from +2 to +1, then 0. (+2/+1) lies 2.68 eV above the valence-band top and 0.80 eV below the conduction-band bottom. (+1/0) lies 3.13 eV above the valence-band top and 0.35 eV below the conduction-band bottom. No negative state was found to be stable in the gap.", "Counting from the valence-band top, the study from r²SCAN's energies, in the same gap, has (+2/+1) at 2.67 eV; (+1/0) at 3.29 eV.", "At a charge of +2, it has 6 Li at 2.57 to 2.70 Å, where N had 6 Li at 1.93 Å, and 6 Li atoms have moved 0.7 to 0.8 Å away from the defect's site. At a charge of +1, with one unpaired electron and 65% of the atoms' spin on four Li and two Br, it has 6 Li at 2.44 to 2.81 Å, where N had 6 Li at 1.93 Å, and lies 0.4 Å off the site, and 5 Li atoms have moved 0.7 to 0.9 Å away from the defect's site. At a charge of 0, it has 5 Li at 2.41 to 2.77 Å, where N had 6 Li at 1.93 Å (of which 1 Li is now 3.06 Å away), and lies 0.5 Å off the site, and 5 Li atoms have moved 0.7 to 0.9 Å off their sites.", "No run was made at a negative charge, since the search stops where PBEsol shows no level of the defect's own for more electrons, so such a state isn't ruled out.", "HSE06 often makes so wide a gap too narrow, by a few tenths of an eV or, in the widest, by over 2 eV, so levels may lie further from one edge or both than is given, and one just inside the true gap may be missed."], "on_the_method": {"known_error": "This sort of defect wasn't checked systematically, but donors' levels deeper than 0.1 eV were 0.3 eV from measured ones on average, and anion vacancies' 0.5 eV."}}, "run_times": {"this_property": ["Our DFT code, r²SCAN single point (80 atoms, 9 k-points): 12 s on 16 vCPUs (AMD EPYC).", "Our DFT code, HSE06 single point (80 atoms, 4 k-points): 5.3 min on 32 vCPUs (AMD EPYC).", "Our DFT code, r²SCAN single point with band energies (80 atoms, 16 k-points, bands at 4 k-points): 20 s on 16 vCPUs (AMD EPYC).", "Our DFT code, r²SCAN DFPT Γ-point phonons, permittivity and Born charges with their ground state (80 atoms, 16 k-points, further k-points of its own for the field's response): 9.6 min on 16 vCPUs (AMD EPYC).", "pydefect, finite-size charge corrections, 11 runs: 2 to 4 s each on 4 vCPUs, summing to 29 s.", "Its runs, timed or not, include those on the perfect crystal, and the semilocal search for the defect's structures."]}}